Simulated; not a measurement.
{"formula": "Cs2PdPu3O12", "space_group": "C2/m", "property": "refractive index and optical absorption", "method": {"name": "r²SCAN by independent particles, moved to HSE06's gap, without excitons, local fields, phonons or spin–orbit coupling", "program": "dft", "known_error": "We have no test on magnets, and in our tests on 54 other crystals with direct gaps over 1.2 eV, it missed the refractive index measured below the gap by 3% on average."}, "notes": ["Spin–orbit coupling, which is left out, splits a partly filled f shell, and may change the gap and this spectrum markedly.", "The onsets share the error of HSE06's gap. We have no test on such magnets, and in our tests on four magnetic dioxides of actinides HSE06 missed the measured gap by 0.3 eV on average.", "The remaining notes are on the crystal's structure and ground state.", "A partly filled 5f shell has several states in r²SCAN, and a calculation can end in one that is up to 0.1 eV per atom above the lowest, with another gap and another ranking of the magnetic orders. An order of the 5f electrons can distort a crystal far more here than it really does: in our tests it strained a cubic one by 3.5%.", "r²SCAN puts the filled 5f levels of plutonium too high and the empty ones too low, so the real gap may be much wider than r²SCAN's, as it was by 1.5 to 2 eV in our tests of three dioxides.", "r²SCAN can choose the wrong magnetic order, or give one to a crystal that really has none."], "caution": "Some of these results are doubtful; see the notes after them.", "values": {"refractive_index_at_long_wavelengths": 2.66, "electronic_permittivity": 7.06, "refractive_index_at_589_nm": 2.55, "refractive_index_at_589_nm_by_polarisation": {"at 11° from a": 2.47, "along b": 2.63, "at 20° from c": 2.76}, "birefringence_at_long_wavelengths": 0.589, "birefringence_at_589_nm": 0.297, "abbe_number": null, "onset_of_direct_absorption_at_1_per_μm_eV": 1.37, "onset_above_band_gap_eV": 0.45, "onset_of_direct_absorption_at_10_per_μm_eV": 1.43, "direct_absorption_at_589_nm_per_μm": 24, "efficiency_of_an_ideal_solar_cell_0.5_μm_thick_by_direct_absorption_percent": 19.5}, "structure": {"cell": {"a": 12.61, "b": 7.823, "c": 7.49, "beta": 121.57}, "sites": [["Cs", "4i", 0.3679, 0, 0.616], ["Pd", "2a", 0, 0, 0], ["Pu", "2c", 0, 0, 0.5], ["Pu", "4e", 0.25, 0.25, 0], ["O", "4i", 0.0612, 0, 0.3017], ["O", "4i", 0.3201, 0, 0.0759], ["O", "8j", 0.1256, 0.1795, 0.6662], ["O", "8j", 0.1266, 0.1926, 0.0623]], "relaxed_in": "r²SCAN", "starting_structure": "a calculated one from the Alexandria database"}, "ground_state": {"method": "r²SCAN", "program": "dft", "energy_above_hull_meV_per_atom": 72, "magnetic_order": "ferrimagnetic", "kind_of_order_is_decided_in_this_method": false}, "notes_on_the_results": {"notes": ["Every transition is moved up by 1.03 eV, which makes the least direct gap 1.37 eV, as in HSE06. The band gap in HSE06 is 0.92 eV, and without phonons nothing is absorbed between the two.", "The transition across r²SCAN's least direct gap, at Γ, is weak: its Kane energy 2|p|²/m is 0.60 eV, as a mean over polarisations. The first transition at that point whose mean Kane energy is 1 eV or more lies 2.27 eV higher. But absorption is strong just above that gap, so the transition across the least direct gap doesn't describe the edge.", "Some polarisation reaches 1 per μm at 1.37 eV, and at 1.90 eV all of them do, a spread of 0.52 eV. The first polarisation lies at 3° from a and the last nearly perpendicular to the ab plane, 82° apart.", "Up to 8 eV, the mean ε₂, smoothed by 0.1 eV, has peaks of 3.8 at 1.5 eV, 6.0 at 2.0 eV, 5.3 at 3.4 eV and 4.8 at 6.3 eV.", "Light of 589 nm lies above the direct gap, so the index there is the real part of a complex one, which we haven't tested and which can change fast with the wavelength. The mean index doesn't rise from 656 nm to 486, where it is 3.33 and 2.32, so it has no Abbe number.", "Sunlight (AM1.5G) offers 52.0 mA/cm² above the band gap of 0.92 eV, of which a film 500 nm thick on a mirror, with no reflection at its front, absorbs 34.0 by direct transitions. With only the radiative loss of a perfect absorber with that gap, a film's efficiency would be 19.5%. With so indirect a gap a real film also absorbs with a phonon's help, as silicon does, and could be far more efficient. That is as uncertain as the absorption near the edge.", "The shift exceeds the gap that it corrects, so the strength of the absorption near the edge is uncertain. Where that absorption is strong, the index is uncertain too, even at long wavelengths. In a magnet one shift for all transitions is crude, and those within an ion's own shell, which colour many such crystals, are missing. With Pu, spin–orbit coupling could lower the edge by anything from almost nothing to about 1.2 eV, and no value from this spectrum is corrected for that. If p, d or f levels of Pu form a band edge, spin–orbit coupling mixes them, which can brighten a weak or forbidden transition, though not one that parity forbids, and can shrink the spread between polarisations. r²SCAN misplaces the f levels of Pu, so the transitions from or to them are unreliable.", "HSE06 can hold up moments and open a false gap in a compound of a 4d or 5d metal that is really a metal, as many ruthenates and molybdates are.", "The remaining notes are on the crystal's structure and ground state.", "The crystal's relaxation began in space group R-3m with 18 atoms in the primitive cell, and didn't keep that symmetry.", "The ground state's moments on plutonium are the spins alone, without the orbital moments that spin–orbit coupling brings. The real moments on plutonium, and their order, may be quite different, or they may vanish.", "Against the structure on which the magnetic orders were first compared, the lowest one's relaxation strains the crystal by up to 1.1% and shifts atoms by up to 0.13 Å.", "The magnetic order is in doubt, since the runs that ranked the orders may have filled the orbitals differently."]}, "run_times": {"this_property": ["HSE06 single point with band energies, 2 runs (18 atoms, 3×3×3 k-mesh, bands at 9 k-points, spin-polarised): 14 to 21 min each on 16 vCPUs (Intel Xeon).", "PBEsol+U single point, 10 runs (18 atoms, 2×2×2 k-mesh, spin-polarised): 35 s to 5.5 min each on 4 vCPUs (Intel Xeon), summing to 22 min.", "PBEsol+U search for the lowest filling of the orbitals (18 atoms, 2×2×2 k-mesh, spin-polarised, light settings): 3.3 min on 4 vCPUs (Intel Xeon).", "r²SCAN single point with independent-particle optics, 2 runs (18 atoms, 5×5×5 k-mesh, spin-polarised): 2.4 min (1 k-point for the optics, 63 empty bands) and 16 min (104 empty bands, k·p interpolation between the k-points) on 16 vCPUs (Intel Xeon).", "Together these used 16 vCPU-hours."]}}